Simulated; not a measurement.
{"material": "amorphous Hf₄₂Si₂₄Zr₂₃Al₁₁ oxide", "nominal_atomic_percent": {"Al": 3.74, "Hf": 14.26, "O": 66.04, "Si": 8.15, "Zr": 7.81}, "how_its_cells_were_made": "The learned potential PET-MAD-S 1.6 cooled 6 melts of about 101 atoms (starting temperature 4100 to 4400 K) at 90 to 97 K/ps, with its pressure corrected to DFT's, to 45% of their starting temperature, and then to 300 K in a few ps. VASP, in r²SCAN+rVV10 without spin, then relaxed each glass's atoms and volume at 0 K. Springs kept the hot anions from pairing. So fast a quench leaves more disorder than a real glass has, and the composition may really crystallise or unmix.", "cells": 6, "density": {"method": "The volume that VASP's r²SCAN+rVV10 gave after the learned potential's quench.", "known_error": "It was 4% from the measured density (root mean square) in 45 oxide glasses and dense films.", "g_per_cm3": 6.13}, "thermal_conductivity": {"method": "Calculated by the harmonic theory of Allen and Feldman, in r²SCAN+rVV10 without spin, by our plane-wave PAW DFT code. That relaxed each cell's atoms again at its volume, to 0.003 eV/Å, and found its force constants by perturbation theory, at 500 eV and Γ. They were interpolated to 4×4×4 wavevectors, with the long-ranged forces of the Born charges. A mode's diffusivity sums its couplings to the others by the heat flux, and we gave that sum's delta function a Gaussian's standard deviation of 1.2 to 1.3 meV, which is four spacings of the lower half of the modes. The modes have Bose–Einstein statistics, and the structure is frozen at every temperature. Anharmonicity, the long free paths of sound waves, any electrons' heat and a film's interfaces are left out.", "known_error": "It usually reads low, and it failed its check on films. For about 55 bulk oxide glasses at room temperature, it gave a median 0.8 of the measured value, and 0.65 to 1.1 for eight in ten. About a quarter of those were measured as diffusivities, which we multiplied by our own heat capacities. For 19 oxide and nitride films the median was 0.8 too, but that range was 0.5 to 1.6, and it predicted the changes between one laboratory's films no better than assuming none. In–Zn and In–Ga–Zn oxides read 0.45 to 0.75, and no oxide of Hf or Zr could be checked. Other temperatures are nearly unchecked, and the cold values can be much lower still, as Si₃N₄'s was at 100 K.", "numerical_tests": "In tests on three to fourteen oxide cells each, other k-points, a higher cutoff or HSE06 moved the value at 300 K by under 2%. Twice the atoms moved Al₂O₃'s by 2%, and SiO₂'s by −1 ± 8%. VASP's force constants, with our own sum, agreed within 3% in two cells.", "at_300_k_w_per_m_k": 0.765, "its_standard_error_over_the_cells": 0.01, "by_cell_at_300_k_w_per_m_k": {"1": 0.732, "2": 0.768, "3": 0.765, "4": 0.726, "5": 0.772, "6": 0.826}, "thermal_diffusivity_at_300_k_mm2_per_s": 0.328, "by_temperature_w_per_m_k": {"100 K": 0.371, "150 K": 0.517, "200 K": 0.626, "250 K": 0.706, "300 K": 0.765, "400 K": 0.841, "500 K": 0.886, "600 K": 0.913}}, "minimum_thermal_conductivity": {"method": "Cahill and Pohl's formula, for comparison, with the speeds of sound from Voigt's averages of VASP's r²SCAN+rVV10 elastic constants. For those a learned potential proposed how the ions follow a strain.", "known_error": "For about 75 oxides and nitrides, the value at 300 K was a median 1.0 times the measured one, and 0.7 to 1.6 for eight in ten. Such cells' Young's moduli average about a fifth under the measured ones, so the speeds are probably a tenth low.", "longitudinal_and_transverse_speeds_km_per_s": [5.2, 2.77], "at_300_k_w_per_m_k": 0.98, "at_high_temperature_w_per_m_k": 1.1}, "thermodynamics": {"method": "Our harmonic sums over the same r²SCAN+rVV10 modes of our DFT code, at constant volume.", "known_error": "They weren't checked against measurements. They leave out anharmonicity, expansion, the glass transition and the configurational entropy.", "heat_capacity_j_per_g_k": {"100 K": 0.148, "150 K": 0.228, "200 K": 0.292, "250 K": 0.341, "300 K": 0.38, "400 K": 0.432, "500 K": 0.463, "600 K": 0.483}, "vibrational_entropy_at_300_k_j_per_k_and_mole_of_atoms": 17.8, "zero_point_energy_mev_per_atom": 78.8}, "vibrations": {"method": "Our sums over the same harmonic r²SCAN+rVV10 modes and Allen–Feldman diffusivities of our DFT code, with the cells pooled. A participation ratio is 1 where all atoms share a mode's energy equally.", "known_error": "They weren't checked against measurements. In four cells of various glasses, VASP's wavenumbers agreed within about 5 cm⁻¹ (root mean square). So small a cell describes the lowest band poorly, and overstates a localised mode's participation ratio.", "columns": ["per cent of the modes", "their mean diffusivity in mm²/s", "per cent of the conductivity at 300 K", "their mean participation ratio at Γ", "per cent of the infrared intensity at Γ, by the Born charges of every cell"], "by_wavenumber_per_cm": {"0 to 100": [7.6, 0.595, 19.2, 0.2, 0.7], "100 to 200": [16.3, 0.378, 25.4, 0.31, 3.6], "200 to 300": [15.4, 0.311, 18.4, 0.4, 10.6], "300 to 400": [13.5, 0.279, 13.0, 0.36, 16.0], "400 to 500": [12.5, 0.26, 9.7, 0.33, 16.3], "500 to 600": [10.9, 0.249, 6.8, 0.29, 13.3], "600 to 700": [7.0, 0.26, 3.8, 0.25, 9.8], "700 to 800": [5.3, 0.21, 1.8, 0.17, 7.3], "800 to 900": [4.5, 0.155, 0.9, 0.11, 7.3], "900 to 1000": [4.3, 0.165, 0.7, 0.1, 8.0], "1000 to 1100": [2.1, 0.131, 0.2, 0.06, 5.4], "1100 to 1200": [0.6, 0.101, 0.0, 0.02, 1.5], "1200 to 1300": [0.1, 0.022, 0.0, 0.02, 0.2]}}, "dielectric_response": {"method": "Perturbation theory in r²SCAN+rVV10 by our DFT code, on a shifted 2×2×2 mesh, with the ions' part from the harmonic modes at Γ. One soft mode can dominate that part in a cell, so these are medians over every cell.", "known_error": "These weren't themselves checked against measurements. In 356 oxide cells both constants were a median 2% above those of a method in VASP, whose static constant erred by about 25% against measured oxides. That one was 1.6 to 1.8 times too high for five of nine films with much La or Zr, and only 0.4 to 0.6 of the four highest measured constants, those of Nb₂O₅, SrTa₂O₆, LaLuO₃ and a bismuth borate.", "electronic_dielectric_constant": 3.7, "static_dielectric_constant": 14.9, "mean_born_charges_e": {"Al": 2.92, "Hf": 4.84, "O": -2.24, "Si": 3.58, "Zr": 4.91}}, "run_times": ["r²SCAN+rVV10 relaxation, perturbation theory with a field and Allen–Feldman sums in our DFT code, 6 runs (100 to 103 atoms): 611 to 751 s each on 16 vCPUs (AMD EPYC)."]}